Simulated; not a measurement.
{"formula": "Mg4SnBi", "space_group": "C2/m", "property": "electric field gradients and quadrupole couplings", "method": {"name": "r²SCAN", "program": "dft", "known_error": "In our tests on 74 crystals, 83 quadrupole couplings of various elements lay typically 10% from the measured ones, and within 25% four times in five, though small ones can be far off."}, "notes": ["The gradients are for atoms at rest. Vzz is the tensor's principal value of largest size. A coupling is the size of eQVzz/h, for the isotope's tabulated quadrupole moment Q (Stone, IAEA, INDC(NDS)-0833, 2021, and for Bi arXiv:2503.19488). The gradients are calculated with harder PAW data than usual, which can change the gradients at elements other than Bi by about a tenth.", "Spin–orbit coupling is left out, which can move the gradients at and beside Sn and Bi. In our tests it moved some heavy elements' by next to nothing, and Bi's in Bi₂Se₃ by over half."], "caution": "Some of these results are doubtful; see the notes after them.", "structure": {"cell": {"a": 6.84, "b": 6.734, "c": 7.147, "beta": 94.3}, "sites": [["Mg", "8j", 0.2487, 0.2383, 0.7652], ["Sn", "2a", 0, 0, 0], ["Bi", "2d", 0, 0.5, 0.5]], "relaxed_in": "r²SCAN", "starting_structure": "a calculated one from the Alexandria database"}, "values": {"sites": {"Mg": {"Vzz_1e21_V_per_m2": -0.65, "asymmetry": 0.24, "isotope": "25Mg", "quadrupole_coupling_size_MHz": 3.14, "highest_NQR_line_MHz": 0.931}, "Sn": {"Vzz_1e21_V_per_m2": 5.99, "asymmetry": 0.45}, "Bi": {"Vzz_1e21_V_per_m2": 21.0, "asymmetry": 0.31, "Vzz_axis": "at 77° to its shortest bond (to Mg)", "isotope": "209Bi", "quadrupole_coupling_size_MHz": 215, "highest_NQR_line_MHz": 35.5}}}, "ground_state": {"method": "r²SCAN", "program": "dft", "energy_above_hull_meV_per_atom": 89, "magnetic_order": "none"}, "notes_on_the_results": {"notes": ["By Löwdin's projections, Bi's p orbital along the axis of Vzz holds 1.58 electrons, and the two across it 1.65 each on average. These counts move charge from anions to cations, so they compare only between sites with like neighbours, and to about 0.03 electron. In our tests an imbalance of under 0.2 electron followed the gradient poorly.", "At Mg and Sn, a coarser mesh of k-points may change the gradient by up to a quarter, or by 0.04 × 10²¹ V/m² where it is small."]}, "run_times": {"this_property": ["r²SCAN single point with electric field gradients, 2 runs (6 atoms, 800 eV cutoff): 28 s (1,183 k-points) and 54 s (2,312 k-points) on 16 vCPUs (AMD EPYC).", "r²SCAN single point (6 atoms, 576 k-points): 30 s on 4 vCPUs (AMD EPYC).", "Together these used 24 vCPU-minutes."]}}